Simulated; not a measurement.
{"formula": "ZnF6", "space_group": "P-1", "property": "relaxed structure and formation energy", "method": {"name": "r²SCAN+rVV10", "program": "dft", "known_error": "On crystals of molecules or chains in our tests, it missed measured formation enthalpies by 0.07 eV per atom and volumes by 3% on average; but in 131 F-rich crystals, r²SCAN+rVV10, mostly without a U, made every volume smaller than the measured one, by 6% on average. Its competing phases and elements may have used any of our builds. Put on one zero, their energies agreed within 0.13 meV per atom in nine of ten, but about one magnetic run in fifty ended in another state."}, "notes": ["The hull is built from a list of measured and predicted phases of these elements, in the same method. Most of those were relaxed by a learned potential and then loosely by DFT, which in a few left the potential's cell as it was.", "A label such as F1 counts that element's sites, in the structure's order.", "The formation energy is relative to hcp Zn and F₂ molecules.", "Our list of phases has no other structure of this formula, so none was compared.", "The gap of a halide in r²SCAN+rVV10 is typically 25 to 35% too narrow, by our tests."], "values": {"formation_energy_eV_per_atom": -1.05, "energy_above_hull_meV_per_atom": 125, "cohesive_energy_eV_per_atom": 2.05, "band_gap_eV": 1.75, "gap_is_direct": true, "least_direct_gap_eV": 1.75, "density_g_per_cm3": 3.4, "volume_Å3_per_atom": 12.5, "magnetic_order": "none", "dimensions_of_bonding": 1, "is_polar": false, "nearest_neighbours_Å": {"F–F": 1.44, "Zn–F": 1.95}, "neighbours": {"Zn": "6 F (4 at 1.95 and 2 at 2.30 Å) [ZnF₆ octahedron, uneven bonds, angles 81 to 99°]", "F1": "1 F at 1.44 Å and 1 Zn at 2.30 Å (F–F–Zn 109°)", "F2": "1 F at 1.44 Å", "F3": "2 Zn at 1.95 Å (99° apart)"}, "shortest_distances_of_other_pairs_Å": {"Zn–Zn": 2.97}, "lowest_mixture_of_other_formulas": [{"formula": "F2", "space_group": "Cmce", "share_of_atoms": 0.571, "formation_energy_eV_per_atom": -0.092, "structure_is_from": "the Materials Project"}, {"formula": "ZnF2", "space_group": "P4_2/mnm", "share_of_atoms": 0.429, "formation_energy_eV_per_atom": -2.619, "structure_is_from": "the Materials Project"}], "energy_above_that_mixture_meV_per_atom": 125}, "structure": {"cell": {"a": 2.973, "b": 5.263, "c": 5.684, "alpha": 98.42, "beta": 95.73, "gamma": 88.01}, "sites": [["Zn", "1a", 0, 0, 0], ["F", "2i", 0.0073, 0.6518, 0.2012], ["F", "2i", 0.2021, 0.7259, 0.4423], ["F", "2i", 0.4742, 0.839, 0.812]], "relaxed_in": "r²SCAN+rVV10", "before_relaxation": {"source": "a calculated one from the Alexandria database", "space_group": "P-1", "cell": {"a": 3.087, "b": 5.388, "c": 5.864, "alpha": 104.5, "beta": 97.89, "gamma": 92}, "sites": [["Zn", "1a", 0, 0, 0], ["F", "2i", 0.0228, 0.6751, 0.1869], ["F", "2i", 0.2085, 0.7443, 0.4477], ["F", "2i", 0.4373, 0.8272, 0.8053]]}}, "notes_on_the_results": {"notes": ["DFT reaches this structure both by itself and after a learned potential has taken the relaxation's first steps. No distortion of lower symmetry was looked for, except any that an order of spins or orbitals brings, so the crystal may be unstable against one.", "Through its 6 F, Zn shares edges with 2 Zn.", "The strongest bonds, judged by their lengths, form chains, and the shortest contact between those is F–F at 2.18 Å.", "No moments survive from a start with parallel spins.", "The band gap is direct, at the zone-boundary point k = (0, 0, 0.5). The valence bands are as high at the zone-boundary point k = (0, 0.5, 0), to within 0.01 eV. Here k is in the reciprocal axes of the conventional cell."]}, "run_times": {"relaxation_and_ground_state": ["The learned potential PET-MAD, first guess at the structure, which DFT may not use (7 atoms): 21 s on 4 vCPUs (AMD EPYC).", "r²SCAN+rVV10 single point, 2 runs (7 atoms, spin-polarised): 11 s (108 k-points) and 12 s (112 k-points) on 4 vCPUs (AMD EPYC).", "r²SCAN+rVV10 relaxation, 2 runs (7 atoms): 7 s (448 k-points, 2 steps) and 11 s (108 k-points, 12 steps) on 16 vCPUs (AMD EPYC).", "r²SCAN+rVV10 relaxation, 2 runs (7 atoms, 72 k-points): 11 s (6 steps) and 15 s (8 steps) on 4 vCPUs (AMD EPYC).", "r²SCAN+rVV10 single point with band energies (7 atoms, 112 k-points, bands at 293 k-points): 7 s on 16 vCPUs (AMD EPYC).", "r²SCAN+rVV10 single point with band energies (7 atoms, 112 k-points, bands at 59 k-points): 8 s on 4 vCPUs (AMD EPYC).", "Together these used 12 vCPU-minutes."]}}